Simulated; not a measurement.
{"formula": "Sr4Nb3O10", "space_group": "I4/mmm", "property": "optical response and colour of a metal", "method": {"name": "r²SCAN", "program": "dft", "known_error": "In our tests on 21 metals, its reflectance near 633 nm missed the measured one by 4 percentage points in the median, but by 19 to 28 in copper, TiN and AuAl₂, and in an earlier test by 38 in VN."}, "notes": ["The spectrum is that of independent particles, without local fields or spin–orbit coupling. The free electrons' damping isn't calculated, but taken as 0.1 eV. The transitions between bands are smeared by 0.1 eV, and their lifetimes, which would smooth peaks and dips, are left out.", "A reflectance is a flat surface's at normal incidence, and the colour is that of its mirror reflection in daylight. They and ε are means over polarisations. The film is free-standing and has that mean ε, and the sunlight is AM1.5G. The sphere is far smaller than the wavelength, and a value for a range is a mean over photon energy. The dip is the lowest clear local minimum from 390 to 750 nm, and its place is only rough.", "Correlation, which makes the electrons of a narrow d band heavier, is left out, so the real plasma energies are probably lower.", "The lowest plasmon is taken as the first energy at which ε₁ rises through zero with an ε₂ under 2, or under 5 if that zero is sharp. The strongest peak of energy loss can lie far higher."], "values": {"unscreened_plasma_energy_of_free_electrons_eV": 3.62, "least_unscreened_plasma_energy_over_polarisations_eV": 1.42, "polarisation_of_plasmon_and_onset": "across c", "lowest_plasmon_eV": 2.06, "interband_onset_eV": null, "width_of_clear_window_above_plasmon_eV": 2.73, "reflectance_percent": {"450 nm": 4, "550 nm": 2, "633 nm": 70, "650 nm": 78}, "permittivity_at_633_nm": {"ε1": -0.53, "ε2": 0.25}, "dip_in_reflectance": {"wavelength_nm": 540, "reflectance_percent": 2}, "interband_ε2": {"0.5 eV": 16, "0.75 eV": 25, "1 eV": 5.1, "1.25 eV": 0.28, "1.5 eV": 0.18, "2 eV": 0.09, "3 eV": 0.52, "5 eV": 2.3}, "plasmonic_quality_−ε1/ε2_at_633_nm": 2.1, "colour_CIELAB": {"L*": 38, "a*": 63, "b*": 27, "C*": 68}, "sunlight_absorbed_by_an_opaque_piece_percent": 42, "daylight_through_a_10_nm_film_percent": 94, "width_of_hyperbolic_range_eV": 0.18, "absorption_of_a_small_sphere_in_water_um2_per_um3": {"400 to 700 nm": 6.5, "700 to 1350 nm": 51}, "mean_interband_ε2_from_800_to_2500_nm": 9.3}, "structure": {"cell": {"a": 4.039, "c": 28.663}, "sites": [["Sr", "4e", 0, 0, 0.2967], ["Sr", "4e", 0, 0, 0.4312], ["Nb", "2a", 0, 0, 0], ["Nb", "4e", 0, 0, 0.1409], ["O", "4c", 0, 0.5, 0], ["O", "4e", 0, 0, 0.0709], ["O", "4e", 0, 0, 0.2121], ["O", "8g", 0, 0.5, 0.1404]], "relaxed_in": "r²SCAN", "starting_structure": "a calculated one from the Alexandria database"}, "ground_state": {"method": "r²SCAN", "program": "dft", "energy_above_hull_meV_per_atom": 11, "magnetic_order": "none"}, "notes_on_the_results": {"notes": ["The free electrons' plasma energy is 3.62 eV (4.3 across c and 1.4 along c). The plasmon is given for light polarised across c, where the crystal conducts best. With the transitions between bands, the lowest plasmon lies at 2.06 eV, where that polarisation's ε₁ rises through zero and ε₂, with the free electrons' part, is 0.38. By axis, the lowest plasmons are: 2.06 eV across c and 2.01 eV (a zero at 0.18 eV is too damped) along c.", "Up to 8 eV, the mean ε₂ of the transitions between bands has local peaks of 27 at 0.7 eV, 0.56 at 2.4 eV, 0.57 at 2.9 eV and 5.2 at 6.3 eV. For light polarised across c, the ε₂ of the transitions between bands is already over 1 at 0.3 eV, the lowest energy that is looked at, so no onset is given. But it falls under 1 higher up. Counting only energies below 5 eV, it stays there longest from 0.52 eV, and that stretch ends at 4.79 eV. It stays under 1 from the plasmon up to 4.79 eV, which is a clear window of 2.73 eV.", "At 633 nm, by axis, ε is −0.60 + 0.35i across c and −0.37 + 0.04i along c. Depending on the polarisation, it reflects 59% across c and 90% along c, a contrast of 31 points.", "Between 0.5 and 5 eV, a small sphere of it in water absorbs with its most prominent peak at 1.63 eV, where its cross-section for each volume is 612 μm² per μm³ and ε is −3.5 + 0.10i for the polarisation that absorbs most. The sphere's plasmon needs ε₁ near −3.5 and a small ε₂.", "From 0.3 eV, the lowest energy that is looked at, to 0.48 eV the crystal is hyperbolic: ε₁ is negative for one polarisation and positive for another, and in both larger in size than ε₂. The loss matters least at 0.36 eV, where ε is −139 + 40i across c and 39 + 26i along c. Its upper end is set by the positive ε₁, and just beyond it ε is 45 + 45i along c."]}, "run_times": {"this_property": ["r²SCAN single point with independent-particle optics (17 atoms, 256 k-points, 108 empty bands): 53 min on 4 vCPUs (AMD EPYC)."]}}